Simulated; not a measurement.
{"formula": "Ca3Pt3Zn", "space_group": "Cmcm", "property": "Bader charges", "method": {"name": "r²SCAN, with Bader's analysis of the density", "program": "our DFT code", "known_error": "In our tests on over 100 crystals, our DFT code's and VASP's mean charges of an element differed by 0.01 e in the median, and by about 0.3 e at most, in perchlorates, where our DFT code's match a calculation with all the electrons."}, "notes": ["Sites are numbered by element in the order of the structure's list, and are given only where an element's atoms differ by 0.05 e or more.", "A Bader charge is not an oxidation state: in a salt it's usually smaller, and in an alloy it also counts how the atoms share the space.", "Our own script averages the atoms' charges, and gives any maximum of the density on a bond between two like atoms of a non-metal or metalloid to those atoms.", "Electrons between the atoms, as in an electride, count as an atom's unless the density has a maximum there.", "The values leave out spin–orbit coupling."], "structure": {"cell": {"a": 4.204, "b": 10.375, "c": 13.914}, "sites": [["Ca", "4c", 0, 0.0084, 0.25], ["Ca", "8f", 0, 0.2902, 0.105], ["Pt", "4c", 0, 0.7136, 0.25], ["Pt", "8f", 0, 0.4196, 0.5854], ["Zn", "4a", 0, 0, 0]], "relaxed_in": "r²SCAN", "starting_structure": "a calculated one from the Alexandria database"}, "values": {"mean_charges_e": {"Ca": 1.38, "Pt": -1.44, "Zn": 0.17}, "charges_of_unlike_sites_e": {"Pt1": -1.58, "Pt2": -1.36}, "mean_basin_volumes_Å3": {"Ca": 14.0, "Pt": 30.7, "Zn": 17.6}}, "ground_state": {"method": "r²SCAN", "program": "our DFT code", "energy_above_hull_meV_per_atom": 7, "magnetic_order": "none"}, "run_times": {"this_property": ["Our DFT code, r²SCAN single point with Bader charges (14 atoms, 288 k-points): 15 s on 16 vCPUs (AMD EPYC)."]}}